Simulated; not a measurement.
{"material": "amorphous Mg₀.₈B₀.₂O₁.₁ on GaN", "family": "amorphous insulators on GaN and silicon carbide", "design": {"channel": "GaN", "host": "Mg", "guest": "B", "share": 0.2, "nitrogen": 0}, "what": "band alignment of amorphous Mg₀.₈B₀.₂O₁.₁ on GaN(0001)", "method": "The line-up is the mean of 10 stacks in r²SCAN, and the insulator's edges are the median of 6 vibrating cells in dielectric-dependent PBE0. All were quenched with the learned potential PET-MAD. The channel's edges are HSE06's, with spin–orbit coupling. The code is our DFT code, but for the channel's lattice and spin–orbit shift and the permittivity, which are VASP's. The interfaces are abrupt, with no interlayer. A stack has a gap if r²SCAN gives it over 0.3 eV at its one k-point. The others are averaged in, and the barriers are unsound if they are the majority. The optical permittivity is from r²SCAN in VASP.", "check_against_measurements": {"summary": "Barriers for holes were compared with 18 photoemission values from three groups, mostly of simple oxides on GaN. A change of insulator within one group's values was 0.63 eV off, against 1.03 eV for predicting no change, but among the metal oxides alone it was hardly better than predicting no change. Barriers for electrons failed the same check (1.6 eV off, no better than no change), and oxynitrides, the interface's own dipole and the other properties are unchecked.", "properties": {"barrier for holes": {"bar": "missed, with an error in a change of 0.63 eV, where 0.5 was allowed and predicting no change gives 1.03", "least_change_taken_as_resolved": "0.65 eV"}}, "failed": {"barrier for electrons": "an error in a change of 1.63 eV, against a bar of 0.50 and 1.60 for predicting no change"}}, "known_limit": "Against 12 measured cases on GaN and SiC, ten of this method's conduction edges were within about 0.8 eV, as often high as low. MgO's was about 3 eV too low, and that of an oxide of Al and Ti 1.5 eV too high. So a change in the barrier for electrons between insulators was no better than predicting none.", "caveats": ["By our own rule, a cell is partly crystallised if its cations' strongest Bragg peak is over half a perfect crystal's. Glassy ones have 0.15 to 0.4 of it, and some lie between.", "The hybrid's gaps of these glasses can miss those of real films by about 2 eV either way. Silica's is 9.9 eV against a measured 8.9 (Afanas'ev and Stesmans, 2000), and MgO's barriers on GaN are 2.3 eV for holes and 0.1 for electrons, against a measured 1.2 and 2.8 (Supardan and colleagues, 2019)."], "why_null": "On GaN, this method put the conduction edge about 3 eV too low for MgO, and 1.5 eV too high for an oxide of Al and Ti, so it gives no barrier for electrons for insulators like those.", "against_photoemission": "This very pair wasn't compared. In the check's MgO on GaN, the insulator's conduction edge over the channel's valence edge is 2.91 eV below one group's measured value, and the barrier for holes is 1.12 eV above one group's measured value. This design may miss by another amount.", "percent_of_stacks_with_a_gap": 100.0, "channel_gap_ev": 3.154, "values": {"electron_barrier_ev": null, "hole_barrier_ev": 1.698, "insulator_gap_ev": 6.463, "density_g_cm3": 2.734, "optical_permittivity": 2.689}, "standard_errors_of_sampling": {"electron_barrier_ev": null, "hole_barrier_ev": 0.136, "insulator_gap_ev": 0.078, "density_g_cm3": 0.009, "optical_permittivity": 0.009}, "partly_crystallised_but_counted_with_the_rest": {"stacks": "0 of 10", "cells_of_the_glass": "0 of 6"}, "definitions": "The barrier for holes is the channel's valence edge less the insulator's, and that for electrons is the insulator's conduction edge less the channel's. By our own rule, the glass's valence edge passes over one filled level for every 20 anions, which in oxides usually puts it 0.2 to 0.7 eV under the highest, and with nitrogen can put it further. Its conduction edge passes over up to as many empty levels that are spread over fewer than ten atoms.", "run_times": ["r²SCAN and HSE06 on the channel's crystal in our DFT code (4 atoms): 11 s on 16 vCPUs (Intel Xeon).", "melt, quench and vibrations of the glass with PET-MAD, 6 runs (126 atoms): 6,034 to 6,308 s each on 4 vCPUs (AMD EPYC).", "r²SCAN relaxation of the glass in our DFT code, 6 runs (126 atoms): 166 to 426 s each on 16 vCPUs (AMD EPYC).", "levels of the glass in our DFT code, once with HSE06 and twice with dielectric-dependent PBE0, 6 runs (126 atoms): 263 to 606 s each on 16 vCPUs (AMD EPYC, Intel Xeon).", "melt and quench of the insulator on the channel with PET-MAD, 10 runs (324 atoms): 1,649 to 8,373 s each on 16 vCPUs (AMD EPYC).", "r²SCAN relaxation of the stack in our DFT code, 10 runs (414 atoms): 363 to 1,148 s each on 16 vCPUs (AMD EPYC, Intel Xeon)."]}